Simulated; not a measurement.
{"material": "amorphous SiO₂/largely crystalline HfO₂ with an oxide layer of 50% Gd and 50% Sm, at 3.6×10¹⁴ cations/cm²", "family": "thinner and thicker dipole layers between amorphous silica and largely crystalline hafnia", "design": {"dopant": "Sm", "codopant": "Gd", "share": 50, "cations": 4}, "added_cations_1e14_per_cm2": {"Gd": 1.81, "Sm": 1.81}, "method": "Learned potentials made this structure. NEP89 quenched the two films, and PET-MAD relaxed them, and then, with every mass set to 25 u, melted the middle of the stack at 5000 K, held it at 3200 K for 4.5 ps, cooled it to 1400 K in 9 ps and then to 100 K, and relaxed it. r²SCAN in VASP at 420 eV (PAW, Γ point, dipole correction) then relaxed it for up to 12 steps, towards 0.12 eV/Å. Atoms tagged 0 stayed where the potentials put them, and those tagged 2 moved as one body. A threshold shift is the vacuum step of a blank, which is the same stack with a layer of HfO₂, less this stack's. The learned potential is poor for open 4f shells, so it melted Y in place of Gd, and only the DFT relaxation tells the two apart. There Gd is trivalent, with its 4f electrons held in the core, so their levels are left out of the gap. The learned potential is poor for open 4f shells, so it melted Y in place of Sm, and only the DFT relaxation tells the two apart. There Sm is trivalent, with its 4f electrons held in the core, so their levels are left out of the gap. Our DFT code has no PAW file of Eu, Gd or Yb with 4f in the core, so VASP calculated these cells. The undoped ones are our DFT code's. The blank's layer has as many cations as this one. What HSE06 adds to the blank is taken from a blank with eight. No cell was tested for whether bonds still join the silica to the hafnia.", "check_against_measurements": "At this dose the method failed its check. With La, Al and Y, mean shifts from the blank were 0.165 V off, where predicting no shift gives 0.166, though the three came out in the measured order. From the stack with no layer, which wasn't the check's zero, they were 0.05 V off. The measured values were interpolated or scaled from other doses, and the other elements and quantities are unchecked at this one. Measured with Gd alone, in other stacks: about −0.35 V from a cap of unknown dose, though +0.11 V without the gate's silicon overlayer (Caraveo-Frescas et al., Applied Physics Letters, 2012). No measured shift was compared for Sm.", "limits": "There is no silicon channel, gate metal or fixed charge, and the layer was put at the interface by hand. The potentials have no explicit long-range electrostatics. PET-MAD's energies favour large dipoles more than r²SCAN's do, so it probably exaggerates differences between layers. The slab's free faces can set its gap. The melt's height is fixed by an assumed volume for each oxide, which the added thickness mostly repeats.", "note": "This is one small glass. Its step scatters from glass to glass by 0.6 to 1.2 V, depending on the layer, so only the mean of many is a prediction. A state's shares are of its weight inside VASP's PAW spheres, and another division would give other shares.", "caution": "Some of these results are doubtful; see the notes after them.", "zero_of_the_shifts": "The blank only adds HfO₂ to HfO₂, which should shift nothing, yet its vacuum step lies 0.21 ± 0.05 V from that of the stack with no layer, for an unknown cause. So the zero of these shifts is unsure by about that much, and those from the blank were mostly more negative than the measured ones.", "threshold_shift_of_all_cells_V": {"mean": -0.301, "standard_error": 0.076, "cells": 128, "mean_from_the_stack_with_no_layer": -0.088}, "r2SCAN": {"vacuum_step_hafnia_less_silica_eV": -2.208, "slab_gap_eV": 3.289, "highest_filled_state_shares": {"Si": 0.01, "O": 0.97, "Hf": 0.0, "Sm": 0.01, "Gd": 0.01}, "lowest_empty_state_shares": {"Si": 0.0, "O": 0.19, "Hf": 0.8, "Sm": 0.0, "Gd": 0.0}, "threshold_shift_V": 0.663, "largest_force_left_eV_per_angstrom": 0.132, "dopants": {"Gd": {"effective_coordination_number": 5.78, "oxygen_bond_angstrom": 2.296, "share_of_its_oxygens_on_Si": 0.58, "share_of_its_oxygens_on_Hf": 0.5}, "Sm": {"effective_coordination_number": 4.77, "oxygen_bond_angstrom": 2.272, "share_of_its_oxygens_on_Si": 0.8, "share_of_its_oxygens_on_Hf": 0.3}}, "Si_O_Si_bridges": 40, "oxygens_on_one_Si": 16, "O_O_bonds": 0}, "structure_from_the_learned_potentials": {"cell_angstrom": [10.5, 10.5, 28.0], "elements": "Si O Si Si Si O O O O Si O O Si O O O O O Si O O Si O O Si Si O Si O Si O O O O Si O O Si O Si O O O Si Si O Si Si Si O Si O O O Si O O O O O O O O Si O O O O O Si O O O Hf Hf Hf Hf Hf Hf O Hf O Hf O O O O O Hf Hf O O O O Hf O O O Hf O O O O O Hf O O O O Hf Hf Hf Hf O O O O O O O O Hf O Hf O O O Hf O O O O Hf O O O O Hf O Hf O O Hf O O Sm O Sm Gd O O Gd O O", "tags": "1111011000111011111000110010011000100100011110010011110001100100001101111212212111112121222112222111121212112122121122111121122111221122222212221111111111", "positions_angstrom": [[9.365, 7.795, 12.32], [7.586, 10.264, 11.895], [6.252, 9.571, 11.34], [2.636, 7.88, 9.628], [8.864, 7.868, 6.617], [9.78, 7.734, 16.381], [1.559, 5.058, 11.176], [5.533, 2.681, 6.954], [7.373, 4.471, 6.314], [2.384, 2.802, 9.17], [1.107, 5.437, 16.563], [9.41, 4.2, 10.597], [5.328, 4.611, 11.971], [10.433, 10.126, 8.845], [3.282, 9.376, 9.661], [8.79, 1.213, 10.068], [7.741, 5.965, 9.763], [3.244, 1.62, 9.916], [7.906, 7.58, 9.698], [9.747, 3.645, 5.665], [7.304, 3.575, 8.758], [9.928, 2.061, 6.045], [6.576, 8.371, 10.259], [7.813, 2.433, 12.217], [4.35, 5.27, 9.074], [6.373, 3.944, 7.464], [2.01, 7.574, 11.1], [0.784, 9.171, 7.833], [3.167, 4.187, 8.955], [1.34, 6.427, 12.027], [0.139, 3.554, 12.75], [6.188, 0.344, 5.935], [8.029, 0.079, 7.781], [1.421, 7.861, 8.518], [0.445, 3.862, 11.192], [2.064, 2.247, 7.706], [4.922, 0.519, 8.288], [4.276, 9.614, 13.742], [10.311, 8.581, 6.696], [8.949, 4.845, 6.447], [3.718, 6.763, 9.153], [2.006, 6.37, 13.518], [9.317, 0.342, 16.164], [8.485, 4.602, 9.303], [4.11, 0.286, 9.655], [1.906, 10.106, 7.149], [2.13, 1.106, 6.573], [7.736, 0.531, 15.869], [5.07, 1.144, 6.788], [5.334, 5.141, 7.805], [3.202, 5.379, 14.005], [4.355, 5.653, 12.862], [5.258, 0.193, 10.772], [9.072, 8.073, 10.712], [7.746, 10.481, 6.175], [3.649, 1.097, 5.989], [9.071, 6.394, 5.942], [5.078, 4.841, 10.421], [6.728, 5.346, 12.254], [9.815, 1.931, 7.674], [0.899, 1.515, 5.574], [4.72, 0.617, 14.038], [9.45, 4.824, 8.004], [9.256, 0.728, 8.613], [8.181, 7.773, 8.102], [7.981, 8.925, 5.735], [2.717, 9.574, 13.489], [7.148, 1.524, 17.062], [8.751, 1.072, 5.458], [8.572, 1.1, 11.713], [8.06, 7.467, 13.188], [1.054, 2.86, 10.089], [1.098, 1.526, 15.697], [7.155, 9.143, 22.113], [5.609, 2.351, 14.264], [8.905, 6.559, 21.014], [5.402, 1.307, 21.012], [5.754, 4.764, 16.487], [5.403, 6.556, 21.015], [5.608, 1.39, 18.98], [7.232, 2.892, 18.534], [8.638, 8.949, 18.697], [10.31, 8.098, 18.197], [2.658, 4.156, 18.101], [1.902, 10.438, 22.483], [5.434, 3.772, 18.344], [0.158, 5.15, 20.535], [9.96, 0.889, 12.489], [0.154, 9.146, 22.114], [1.903, 6.557, 21.019], [0.15, 10.399, 20.53], [4.959, 6.313, 17.724], [1.103, 9.661, 17.875], [3.652, 10.394, 20.528], [0.154, 3.893, 22.116], [7.155, 2.42, 20.724], [1.901, 2.744, 22.539], [2.69, 3.902, 14.192], [8.766, 6.04, 16.366], [3.32, 8.212, 17.179], [6.979, 9.642, 16.411], [8.905, 7.994, 22.541], [9.374, 4.849, 14.956], [5.403, 10.436, 22.484], [7.147, 10.266, 18.466], [0.155, 7.676, 20.724], [7.295, 1.239, 14.536], [8.7, 1.344, 18.944], [8.902, 10.436, 22.488], [3.156, 9.906, 18.376], [8.905, 1.308, 21.013], [3.654, 9.143, 22.112], [3.906, 2.469, 17.924], [1.903, 7.997, 22.542], [5.399, 9.174, 18.502], [6.522, 4.233, 14.696], [7.156, 10.393, 20.528], [3.653, 7.669, 20.726], [3.926, 5.847, 15.428], [9.513, 6.08, 18.393], [1.647, 6.682, 18.844], [2.932, 6.206, 17.302], [0.153, 2.427, 20.721], [0.276, 1.112, 17.417], [10.363, 3.105, 17.576], [7.155, 7.67, 20.725], [8.901, 5.185, 22.485], [5.408, 8.146, 16.768], [2.091, 1.358, 18.798], [6.819, 6.713, 15.946], [5.404, 2.744, 22.538], [3.65, 5.142, 20.532], [0.63, 4.69, 18.418], [4.655, 3.007, 16.064], [7.151, 5.144, 20.53], [3.653, 2.42, 20.725], [5.402, 5.185, 22.488], [3.652, 3.892, 22.116], [8.905, 2.744, 22.541], [1.901, 1.309, 21.01], [7.637, 4.446, 17.306], [5.404, 7.995, 22.539], [7.154, 3.891, 22.113], [1.903, 5.186, 22.495], [5.334, 8.892, 12.558], [6.134, 6.983, 13.688], [3.859, 0.594, 17.11], [0.736, 10.421, 13.857], [0.762, 3.656, 15.027], [10.362, 8.745, 13.076], [10.219, 6.374, 12.229], [8.475, 4.286, 12.972], [5.069, 3.145, 12.524], [4.834, 8.539, 14.89]]}, "structure_after_r2SCAN": {"cell_angstrom": [10.5, 10.5, 28.0], "elements": "Si O Si Si Si O O O O Si O O Si O O O O O Si O O Si O O Si Si O Si O Si O O O O Si O O Si O Si O O O Si Si O Si Si Si O Si O O O Si O O O O O O O O Si O O O O O Si O O O Hf Hf Hf Hf Hf Hf O Hf O Hf O O O O O Hf Hf O O O O Hf O O O Hf O O O O O Hf O O O O Hf Hf Hf Hf O O O O O O O O Hf O Hf O O O Hf O O O O Hf O O O O Hf O Hf O O Hf O O Sm O Sm Gd O O Gd O O", "tags": "1111011000111011111000110010011000100100011110010011110001100100001101111212212111112121222112222111121212112122121122111121122111221122222212221111111111", "positions_angstrom": [[9.47, 7.7, 12.268], [7.617, 10.247, 11.839], [6.282, 9.554, 11.294], [2.652, 7.891, 9.609], [8.864, 7.868, 6.617], [10.092, 7.61, 16.32], [1.672, 4.964, 11.176], [5.533, 2.681, 6.954], [7.373, 4.471, 6.314], [2.384, 2.802, 9.17], [1.414, 5.318, 16.5], [9.45, 4.178, 10.592], [5.387, 4.458, 11.863], [10.433, 10.126, 8.845], [3.278, 9.39, 9.659], [8.785, 1.252, 10.071], [7.777, 5.945, 9.776], [3.255, 1.629, 9.931], [7.942, 7.551, 9.684], [9.747, 3.645, 5.665], [7.304, 3.575, 8.758], [9.928, 2.061, 6.045], [6.616, 8.346, 10.237], [7.787, 2.374, 12.363], [4.35, 5.27, 9.074], [6.373, 3.944, 7.464], [2.086, 7.541, 11.095], [0.784, 9.171, 7.833], [3.167, 4.187, 8.955], [1.492, 6.351, 12.004], [0.213, 3.491, 12.729], [6.188, 0.344, 5.935], [8.029, 0.079, 7.781], [1.421, 7.861, 8.518], [0.498, 3.815, 11.176], [2.064, 2.247, 7.706], [4.922, 0.519, 8.288], [4.492, 9.624, 13.771], [10.311, 8.581, 6.696], [8.949, 4.845, 6.447], [3.718, 6.763, 9.153], [2.146, 6.308, 13.5], [9.734, 0.108, 16.087], [8.502, 4.578, 9.303], [4.116, 0.296, 9.653], [1.906, 10.106, 7.149], [2.13, 1.106, 6.573], [8.146, 0.255, 15.765], [5.07, 1.144, 6.788], [5.334, 5.141, 7.805], [3.33, 5.269, 13.941], [4.398, 5.498, 12.722], [5.275, 0.173, 10.76], [9.126, 8.026, 10.691], [7.746, 10.481, 6.175], [3.649, 1.097, 5.989], [9.071, 6.394, 5.942], [5.136, 4.752, 10.336], [6.773, 5.197, 12.143], [9.815, 1.931, 7.674], [0.899, 1.515, 5.574], [5.079, 0.59, 13.931], [9.45, 4.824, 8.004], [9.256, 0.728, 8.613], [8.181, 7.773, 8.102], [7.981, 8.925, 5.735], [2.927, 9.58, 13.576], [7.566, 1.31, 16.915], [8.751, 1.072, 5.458], [8.61, 1.078, 11.72], [8.216, 7.148, 13.108], [1.04, 2.814, 10.055], [1.415, 1.44, 15.765], [7.538, 8.991, 21.971], [6.213, 2.184, 13.897], [9.288, 6.406, 20.872], [5.785, 1.155, 20.87], [6.075, 4.561, 16.349], [5.786, 6.404, 20.873], [6.032, 1.208, 18.839], [7.596, 2.688, 18.37], [9.038, 8.819, 18.632], [10.682, 7.956, 18.109], [2.99, 3.97, 17.952], [2.285, 10.286, 22.341], [5.782, 3.548, 18.172], [0.541, 4.998, 20.393], [10.02, 0.876, 12.436], [0.537, 8.993, 21.972], [2.286, 6.405, 20.877], [0.533, 10.247, 20.388], [5.262, 6.092, 17.587], [1.462, 9.499, 17.795], [4.035, 10.242, 20.386], [0.537, 3.741, 21.974], [7.538, 2.268, 20.582], [2.284, 2.591, 22.397], [2.807, 3.81, 14.169], [8.995, 5.985, 16.358], [3.658, 8.034, 17.165], [7.372, 9.395, 16.353], [9.288, 7.842, 22.399], [9.61, 4.871, 14.938], [5.786, 10.283, 22.342], [7.506, 10.079, 18.351], [0.538, 7.524, 20.582], [7.73, 0.871, 14.394], [9.102, 1.184, 18.813], [9.284, 10.284, 22.346], [3.487, 9.751, 18.288], [9.288, 1.156, 20.872], [4.037, 8.991, 21.97], [4.263, 2.309, 17.668], [2.286, 7.845, 22.4], [5.794, 8.974, 18.436], [6.877, 4.071, 14.552], [7.538, 10.241, 20.386], [4.036, 7.517, 20.584], [4.194, 5.755, 15.28], [9.834, 5.97, 18.348], [2.01, 6.508, 18.749], [3.263, 6.037, 17.202], [0.536, 2.275, 20.579], [0.597, 0.964, 17.44], [10.633, 2.986, 17.538], [7.538, 7.518, 20.583], [9.284, 5.033, 22.344], [5.712, 7.99, 16.711], [2.433, 1.183, 18.687], [7.068, 6.565, 15.862], [5.787, 2.591, 22.396], [4.033, 4.99, 20.39], [0.971, 4.551, 18.317], [5.024, 2.848, 15.884], [7.534, 4.992, 20.388], [4.036, 2.268, 20.583], [5.784, 5.032, 22.346], [4.035, 3.74, 21.974], [9.288, 2.592, 22.399], [2.284, 1.157, 20.868], [7.942, 4.286, 17.186], [5.787, 7.842, 22.397], [7.537, 3.739, 21.972], [2.286, 5.034, 22.353], [5.416, 8.844, 12.522], [6.163, 6.876, 13.59], [4.235, 0.385, 17.013], [0.852, 10.384, 13.882], [0.908, 3.522, 15.028], [10.372, 8.7, 13.065], [10.373, 6.316, 12.17], [8.646, 4.474, 12.959], [5.155, 2.996, 12.417], [5.079, 8.565, 14.916]]}, "notes_on_the_results": {"known_limit": "Where our DFT code holds a lanthanide's 4f shell in the core, it uses pslibrary's PAW files with an added f projector. That projector was set by agreement with VASP, so a repeat in VASP isn't wholly independent. "}, "run_times": ["melt and quench of 2 cells with the learned potential PET-MAD, 64 runs (154 atoms): 2,703 to 4,880 s each on 4 vCPUs (AMD EPYC).", "r²SCAN relaxation in VASP, 128 runs (154 atoms): 825 to 3,685 s each on 16 vCPUs (AMD EPYC, Intel Xeon).", "HSE06 single point in VASP, 4 runs (154 atoms): 1,452 to 1,565 s each on 16 vCPUs (AMD EPYC)."]}